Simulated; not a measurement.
{"material": "amorphous SiO₂/largely crystalline HfO₂ with an oxide layer of 75% Ac and 25% Gd", "family": "dipole layers between amorphous silica and largely crystalline hafnia", "design": {"dopant": "Gd", "codopant": "Ac", "share": 75}, "added_cations_1e14_per_cm2": {"Ac": 5.44, "Gd": 1.81}, "method": "Learned potentials made this structure. NEP89 quenched the two films, and PET-MAD relaxed them, and then, with every mass set to 25 u, melted the middle of the stack at 5000 K, held it at 3200 K for 4.5 ps, cooled it to 1400 K in 9 ps and then to 100 K, and relaxed it. r²SCAN in VASP at 420 eV (PAW, Γ point, dipole correction) then relaxed it for up to 12 steps, towards 0.12 eV/Å. Atoms tagged 0 stayed where the potentials put them, and those tagged 2 moved as one body. A threshold shift is the vacuum step of a blank, which is the same stack with a layer of HfO₂, less this stack's. The learned potential is poor for open 4f shells, so it melted Y in place of Gd, and only the DFT relaxation tells the two apart. There Gd is trivalent, with its 4f electrons held in the core, so their levels are left out of the gap. Our DFT code has no PAW file of Eu, Gd or Yb with 4f in the core, so VASP calculated these cells. The undoped ones are our DFT code's.", "check_against_measurements": "This method missed its check: for six elements, differences between mean shifts were 0.32 V off, where 0.25 was allowed and predicting no change gives 0.44. That supports a large change's direction, and not its size. The other quantities are unchecked. No measured shift was compared for Ac. Measured with Gd alone, in other stacks: about −0.35 V from a cap of unknown dose, though +0.11 V without the gate's silicon overlayer (Caraveo-Frescas et al., Applied Physics Letters, 2012).", "limits": "There is no silicon channel, gate metal or fixed charge, and the layer was put at the interface by hand. The potentials have no explicit long-range electrostatics. PET-MAD's energies favour large dipoles more than r²SCAN's do, so it probably exaggerates differences between layers. The slab's free faces can set its gap. The melt's height is fixed by an assumed volume for each oxide, which the added thickness mostly repeats.", "note": "This is one small glass. Its step scatters from glass to glass by 0.6 to 1.2 V, depending on the layer, so only the mean of many is a prediction. A state's shares are of its weight inside VASP's PAW spheres, and another division would give other shares.", "zero_of_the_shifts": "The blank only adds HfO₂ to HfO₂, which should shift nothing, yet its vacuum step lies 0.26 ± 0.05 V from that of the stack with no layer, for an unknown cause. So the zero of these shifts is unsure by about that much, and those from the blank were mostly more negative than the measured ones.", "threshold_shift_of_all_cells_V": {"mean": -0.62, "standard_error": 0.065, "cells": 128, "mean_from_the_stack_with_no_layer": -0.355}, "r2SCAN": {"vacuum_step_hafnia_less_silica_eV": -1.197, "slab_gap_eV": 3.612, "highest_filled_state_shares": {"Si": 0.0, "O": 0.9, "Hf": 0.02, "Ac": 0.07, "Gd": 0.02}, "lowest_empty_state_shares": {"Si": 0.0, "O": 0.15, "Hf": 0.85, "Ac": 0.0, "Gd": 0.0}, "threshold_shift_V": -1.108, "largest_force_left_eV_per_angstrom": 0.124, "dopants": {"Ac": {"effective_coordination_number": 6.04, "oxygen_bond_angstrom": 2.543, "share_of_its_oxygens_on_Si": 0.41, "share_of_its_oxygens_on_Hf": 0.52}, "Gd": {"effective_coordination_number": 5.51, "oxygen_bond_angstrom": 2.315, "share_of_its_oxygens_on_Si": 0.5, "share_of_its_oxygens_on_Hf": 0.17}}, "Si_O_Si_bridges": 41, "oxygens_on_one_Si": 14, "O_O_bonds": 0}, "structure_from_the_learned_potentials": {"cell_angstrom": [10.5, 10.5, 30.0], "elements": "Si O Si Si Si O O Si O O Si O O O O O Si O Si O O O O Si O Si Si O O O O Si O O O Si Si Si O O O Si Si Si Si O Si O O O O O O Si O O Si O O O O O O O O O Si O O Si O O Hf Hf O O O O Hf O Hf O O O O O O O Hf O O O O Hf Hf O O O Hf Hf O O Hf Hf O O O Hf O O O O O O O Hf Hf O Hf O O O O O O O O Hf O Hf O Hf Hf O O Hf O Hf O Hf O Hf Hf O Ac O Gd O Ac O Ac O Ac Ac O O O O O O O Gd O Ac", "tags": "00010100000110000111010101100011010000111011011010101100001101001110101121222121112211121121222212212221221122112221221111221112121121122122111111111111111111111111", "positions_angstrom": [[4.517, 4.554, 6.354], [3.075, 4.313, 7.047], [4.161, 9.939, 6.371], [6.769, 0.622, 12.58], [8.043, 7.101, 6.437], [4.37, 0.773, 10.343], [4.951, 3.144, 5.698], [3.866, 0.668, 8.852], [1.1, 3.578, 8.714], [8.564, 9.489, 8.803], [5.426, 1.963, 6.715], [10.274, 10.311, 10.823], [0.308, 0.91, 13.171], [9.339, 2.092, 8.442], [1.422, 2.11, 6.607], [8.844, 5.83, 5.84], [1.598, 0.598, 7.188], [0.648, 4.244, 16.969], [3.755, 0.961, 11.832], [7.593, 0.204, 11.192], [9.036, 8.365, 6.499], [7.79, 6.048, 11.434], [6.899, 2.22, 7.28], [6.183, 5.854, 11.354], [2.257, 0.732, 8.666], [3.686, 7.406, 12.496], [8.754, 9.773, 10.446], [7.51, 6.721, 7.934], [4.508, 1.939, 8.068], [8.569, 0.456, 6.545], [0.126, 6.704, 11.211], [9.044, 6.987, 11.89], [5.689, 4.797, 7.461], [0.577, 3.976, 13.417], [2.621, 10.382, 6.152], [6.006, 6.187, 8.233], [9.541, 4.578, 6.556], [8.461, 1.982, 7.061], [2.78, 7.948, 11.177], [5.744, 5.915, 9.802], [8.006, 4.268, 13.771], [9.264, 9.726, 7.335], [5.598, 6.436, 17.583], [1.375, 7.47, 11.911], [1.624, 3.633, 7.161], [0.86, 8.783, 12.765], [0.819, 10.35, 12.111], [5.227, 0.574, 5.9], [2.318, 6.336, 12.764], [0.638, 4.596, 6.297], [4.276, 6.325, 16.743], [5.017, 7.252, 7.512], [9.333, 6.901, 13.431], [8.035, 7.839, 17.1], [9.304, 4.631, 8.189], [4.519, 5.859, 5.363], [5.155, 7.275, 5.886], [0.322, 10.137, 7.38], [5.163, 6.93, 12.079], [3.69, 8.263, 13.822], [6.736, 7.377, 5.502], [1.499, 6.66, 15.931], [4.384, 8.617, 5.465], [4.37, 9.854, 8.011], [5.588, 3.549, 14.668], [10.042, 3.439, 10.689], [6.549, 3.691, 13.4], [8.979, 3.137, 6.039], [8.608, 8.376, 11.213], [10.008, 3.449, 9.074], [2.375, 0.099, 11.753], [7.023, 2.25, 12.66], [3.699, 2.881, 23.117], [2.187, 6.418, 20.531], [8.943, 1.47, 22.631], [3.702, 1.509, 24.591], [1.952, 3.999, 22.815], [7.17, 9.216, 17.095], [0.201, 2.884, 23.112], [7.226, 2.681, 20.927], [5.51, 1.466, 20.459], [5.733, 1.318, 16.343], [5.448, 1.47, 22.631], [3.697, 6.768, 24.562], [0.188, 2.734, 20.902], [0.192, 7.351, 20.734], [7.195, 0.168, 20.843], [1.954, 9.255, 22.803], [5.385, 6.34, 20.577], [5.239, 10.261, 19.277], [7.2, 4.329, 24.635], [3.808, 5.268, 20.785], [3.696, 4.326, 24.637], [0.203, 8.139, 23.083], [5.448, 5.477, 24.201], [8.948, 3.996, 22.82], [8.68, 10.407, 18.839], [3.706, 9.565, 24.621], [8.953, 0.214, 24.209], [2.39, 5.516, 17.246], [5.448, 3.997, 22.825], [0.202, 4.329, 24.63], [7.203, 8.135, 23.087], [5.353, 3.186, 16.66], [0.199, 6.769, 24.555], [5.445, 6.724, 22.609], [3.778, 7.871, 20.863], [8.785, 6.568, 20.486], [5.457, 9.253, 22.806], [1.952, 6.728, 22.605], [3.353, 2.452, 12.222], [5.732, 5.203, 18.619], [7.197, 1.511, 24.592], [0.204, 9.566, 24.621], [0.202, 1.51, 24.582], [8.962, 1.214, 20.508], [3.704, 8.136, 23.085], [7.197, 6.769, 24.563], [7.33, 3.867, 19.164], [2.406, 10.128, 19.55], [1.311, 1.977, 18.587], [9.176, 5.043, 19.239], [8.944, 6.725, 22.606], [7.206, 9.566, 24.626], [1.642, 4.965, 19.249], [3.654, 2.126, 20.896], [0.111, 0.098, 20.633], [1.951, 5.477, 24.194], [5.717, 2.573, 18.824], [7.197, 2.882, 23.118], [7.299, 3.655, 17.069], [7.05, 9.309, 19.384], [8.95, 5.476, 24.196], [2.356, 7.305, 18.688], [7.172, 7.92, 20.932], [5.455, 0.214, 24.21], [1.956, 1.472, 22.629], [0.201, 3.635, 18.853], [8.952, 9.254, 22.804], [1.955, 0.215, 24.207], [8.908, 2.473, 18.842], [1.786, 1.324, 20.451], [3.724, 8.9, 18.827], [7.141, 5.329, 20.726], [8.222, 1.197, 16.555], [3.377, 3.746, 16.744], [1.808, 8.858, 15.265], [3.408, 9.101, 16.92], [1.836, 4.069, 11.563], [8.416, 7.708, 18.746], [1.556, 1.92, 15.729], [5.833, 4.489, 12.147], [9.74, 5.412, 15.215], [5.076, 9.83, 15.185], [0.536, 10.264, 16.459], [7.281, 0.001, 13.96], [5.105, 0.382, 12.647], [2.903, 0.252, 14.832], [6.961, 6.658, 16.711], [9.654, 2.381, 15.221], [5.519, 7.641, 18.765], [9.417, 2.621, 13.046], [9.414, 7.697, 16.369], [0.289, 9.155, 18.549]]}, "structure_after_r2SCAN": {"cell_angstrom": [10.5, 10.5, 30.0], "elements": "Si O Si Si Si O O Si O O Si O O O O O Si O Si O O O O Si O Si Si O O O O Si O O O Si Si Si O O O Si Si Si Si O Si O O O O O O Si O O Si O O O O O O O O O Si O O Si O O Hf Hf O O O O Hf O Hf O O O O O O O Hf O O O O Hf Hf O O O Hf Hf O O Hf Hf O O O Hf O O O O O O O Hf Hf O Hf O O O O O O O O Hf O Hf O Hf Hf O O Hf O Hf O Hf O Hf Hf O Ac O Gd O Ac O Ac O Ac Ac O O O O O O O Gd O Ac", "tags": "00010100000110000111010101100011010000111011011010101100001101001110101121222121112211121121222212212221221122112221221111221112121121122122111111111111111111111111", "positions_angstrom": [[4.517, 4.554, 6.354], [3.075, 4.313, 7.047], [4.161, 9.939, 6.371], [6.683, 0.401, 12.53], [8.043, 7.101, 6.437], [4.371, 0.817, 10.334], [4.951, 3.144, 5.698], [3.866, 0.668, 8.852], [1.1, 3.578, 8.714], [8.564, 9.489, 8.803], [5.426, 1.963, 6.715], [10.274, 10.202, 10.686], [0.28, 0.699, 13.034], [9.339, 2.092, 8.442], [1.422, 2.11, 6.607], [8.844, 5.83, 5.84], [1.598, 0.598, 7.188], [0.49, 3.935, 16.715], [3.727, 0.75, 11.836], [7.609, 0.087, 11.178], [9.036, 8.365, 6.499], [7.772, 5.913, 11.264], [6.899, 2.22, 7.28], [6.167, 5.742, 11.278], [2.257, 0.732, 8.666], [3.646, 7.205, 12.342], [8.749, 9.658, 10.429], [7.51, 6.721, 7.934], [4.508, 1.939, 8.068], [8.569, 0.456, 6.545], [0.115, 6.585, 10.858], [9.092, 6.793, 11.681], [5.689, 4.797, 7.461], [0.53, 3.653, 13.365], [2.621, 10.382, 6.152], [6.006, 6.187, 8.233], [9.541, 4.578, 6.556], [8.461, 1.982, 7.061], [2.814, 7.765, 10.978], [5.666, 5.931, 9.759], [7.87, 4.09, 13.469], [9.264, 9.726, 7.335], [5.401, 6.154, 17.251], [1.362, 7.276, 11.636], [1.624, 3.633, 7.161], [0.844, 8.581, 12.507], [0.822, 10.172, 11.961], [5.227, 0.574, 5.9], [2.271, 6.123, 12.498], [0.638, 4.596, 6.297], [4.062, 6.074, 16.437], [5.017, 7.252, 7.512], [9.517, 6.602, 13.177], [7.822, 7.574, 16.791], [9.304, 4.631, 8.189], [4.519, 5.859, 5.363], [5.155, 7.275, 5.886], [0.322, 10.137, 7.38], [5.181, 6.793, 12.074], [3.523, 8.007, 13.685], [6.736, 7.377, 5.502], [1.283, 6.357, 15.688], [4.384, 8.617, 5.465], [4.37, 9.854, 8.011], [5.422, 3.512, 14.454], [9.992, 3.382, 10.67], [6.392, 3.527, 13.194], [8.979, 3.137, 6.039], [8.608, 8.245, 11.159], [10.008, 3.449, 9.074], [2.356, -0.077, 11.535], [6.778, 2.035, 12.556], [3.494, 2.55, 22.761], [1.984, 6.103, 20.2], [8.738, 1.139, 22.276], [3.496, 1.178, 24.236], [1.747, 3.668, 22.459], [6.898, 8.92, 16.839], [-0.004, 2.553, 22.756], [7.031, 2.378, 20.61], [5.313, 1.175, 20.112], [5.522, 1.139, 16.005], [5.243, 1.139, 22.275], [3.492, 6.438, 24.206], [-0.006, 2.436, 20.598], [-0.014, 7.055, 20.425], [6.978, -0.122, 20.522], [1.749, 8.924, 22.447], [5.186, 6.028, 20.226], [5.024, 9.965, 18.98], [6.995, 3.998, 24.28], [3.614, 4.969, 20.432], [3.491, 3.996, 24.281], [-0.002, 7.808, 22.727], [5.243, 5.146, 23.845], [8.743, 3.665, 22.464], [8.469, 10.088, 18.553], [3.501, 9.234, 24.265], [8.748, -0.117, 23.853], [2.194, 5.23, 16.964], [5.243, 3.666, 22.469], [-0.003, 3.998, 24.274], [6.998, 7.804, 22.732], [5.185, 2.981, 16.394], [-0.006, 6.438, 24.199], [5.24, 6.393, 22.253], [3.586, 7.552, 20.552], [8.587, 6.265, 20.138], [5.252, 8.922, 22.45], [1.747, 6.398, 22.249], [3.359, 2.186, 12.401], [5.537, 4.901, 18.269], [6.992, 1.18, 24.237], [-0.001, 9.235, 24.265], [-0.003, 1.179, 24.226], [8.75, 0.904, 20.169], [3.499, 7.805, 22.729], [6.992, 6.438, 24.208], [7.17, 3.57, 18.829], [2.224, 9.799, 19.342], [1.152, 1.686, 18.304], [9.013, 4.748, 18.93], [8.739, 6.394, 22.25], [7.001, 9.235, 24.271], [1.431, 4.655, 18.976], [3.466, 1.834, 20.588], [-0.092, -0.173, 20.316], [1.746, 5.146, 23.838], [5.558, 2.286, 18.511], [6.992, 2.552, 22.762], [7.144, 3.422, 16.792], [6.833, 9.011, 19.078], [8.744, 5.146, 23.84], [2.179, 6.989, 18.398], [6.969, 7.617, 20.609], [5.25, -0.116, 23.854], [1.751, 1.141, 22.274], [0.022, 3.316, 18.56], [8.747, 8.923, 22.448], [1.75, -0.116, 23.851], [8.733, 2.179, 18.541], [1.6, 1.016, 20.128], [3.52, 8.601, 18.561], [6.945, 5.04, 20.366], [8.08, 0.848, 16.221], [3.209, 3.502, 16.46], [1.515, 8.604, 14.975], [3.097, 8.854, 16.706], [1.879, 3.812, 11.591], [8.195, 7.4, 18.431], [1.39, 1.732, 15.375], [5.739, 4.316, 11.896], [9.528, 5.097, 15.059], [4.861, 9.561, 15.048], [0.245, 10.06, 16.159], [7.249, -0.188, 13.896], [5.055, 0.005, 12.532], [2.707, -0.061, 14.534], [6.767, 6.381, 16.38], [9.423, 2.21, 14.965], [5.314, 7.343, 18.455], [9.286, 2.394, 12.797], [9.203, 7.516, 16.055], [0.113, 8.878, 18.227]]}, "run_times": ["melt and quench of 2 cells with the learned potential PET-MAD, 64 runs (164 atoms): 2,941 to 5,178 s each on 4 vCPUs (AMD EPYC, Intel Xeon).", "r²SCAN relaxation in VASP, 128 runs (164 atoms): 1,108 to 4,688 s each on 16 vCPUs (AMD EPYC, Intel Xeon).", "HSE06 single point in VASP, 4 runs (164 atoms): 1,620 to 2,258 s each on 16 vCPUs (AMD EPYC, Intel Xeon)."]}